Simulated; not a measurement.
{"film": "amorphous In–Ga–Zn oxide (In:Ga:Zn = 4:2:3)", "defect": "one added H", "method": "Plane-wave PAW DFT in VASP 6.6.1, with the potentials In_d, Ga_d_GW, Zn, O and H, at 450 eV, in a periodic amorphous cell of about 72 metal atoms, made self-consistent at the one k-point (¼, ¼, ¼). Each run begins with a rough one in PBEsol, which in a charged cell gives a BRMIX warning, as it starts from neutral atoms. Every run is a single point at a structure that r²SCAN relaxed in our DFT code, in a cell that a learned potential had quenched. A defect's structure is a minimum from a search about one site. It needn't be the lowest there, nor its charge the stable one. The cell has one defect for about 100 O, and a uniform background cancels any charge. Its O are matched to the perfect film's by the least movement, which also names any vacant site, and a distance from the defect is from the nearest of that site and its H. r²SCAN and LAK are meta-GGAs, and HSE06 is a screened hybrid. A shift is a core electron's binding energy, as XPS sees it, less its element's mean in the perfect cell. An initial-state shift has no hole, and is that of the depth of r²SCAN's 1s level, for the metals too. A shift with the hole comes from the cost in total energy of taking an electron from one atom's O 1s, In 3d, Ga 2p or Zn 2p shell and out of the cell, while the valence electrons relax, without spin, and the atoms and the other core electrons are held. That cost less the 1s level's depth is set against its mean over eight O, or two atoms of that metal, drawn at random from the perfect cell, and the difference is added to the initial-state shift. A defect's cell is aligned with the perfect one on the levels of the half of the atoms that lie furthest from the defect. The atoms described are any hydroxyl's O, the nearest metal to any H on metal and, where electrons are trapped, the nearby metal or pair of metals whose spheres gain most s electrons in r²SCAN. Beside an H, those must also match the metals that hold the electrons in our DFT code. If that leaves no O or no metal, the most changed one is added, which is that within 4 Å whose 1s level the defect moves most, up or down. In, Ga and Zn count as bonded to O within 2.65, 2.35 and 2.5 Å, and to H within 2.45, 2.2 and 2.25, and H to O within 1.3.", "film's_making": "The film is modelled by 6 cubic, periodic and stoichiometric cells of 168 atoms, with no surface and no hydrogen of their own. A learned potential cooled each from a melt, at 10 K/ps from 1,900 to 700 K, at no pressure. 2 more of this film's cells were dropped for beginning to crystallise. r²SCAN relaxed the cells to zero pressure, though a cube keeps a shear stress of about 1 GPa, and aged them: it put a vacancy (neutral, and +2) or a proton at each O, or a hydride beside each metal atom, relaxed, undid that and relaxed again, and kept any form that was over 0.04 eV lower with no O–O or metal–metal bond. A wider search can still find lower ones. A sputtered or ALD film isn't made so, and its structure may differ.", "known_errors": "An initial-state shift can have the wrong sign beside a defect: in our first 450 or so defects, r²SCAN's hole added 0.4 to 1.0 eV at a hydroxyl, and took 0.3 to 1.0 eV from a metal with trapped electrons, 0.2 ± 0.1 from a hydride's metal and 0.1 ± 0.2 from an O beside a vacancy. Beside a charged defect that was alone, with no free carriers, the shifts would be roughly 0.2 eV higher for each positive charge and lower for each negative one, which can be 100% of them, and that isn't added. The few drawn atoms leave the zero of the shifts with a hole unsure by about 0.04 eV, or 8% of a shift of 0.5 eV. In five defects' cells, a cutoff of 600 eV or four k-points moved r²SCAN's shifts by at most 0.01 eV, or 2% of their mean size. Between gases, such shifts were within about 5% of those of PySCF with all electrons, though each metal had only two or three gases. No larger cell was tried, and no second code has repeated a film.", "lab_check": "Against hydroxyls' measured O 1s shifts in eight crystalline hydroxides and oxyhydroxides, r²SCAN's were 14% (0.16 eV) off on average, mostly too small, which passes our bar of 25%. LAK's and HSE06's were 12% off. In amorphous InGaZnO₄, ZnGa₂O₄ and ZnAl₂O₄, seven separations of O 1s from a metal's line, less the same in that metal's own oxide, were 92% (0.23 eV) off in r²SCAN, which misses that bar, though the sources themselves scatter by 0.1 to 0.3 eV. The shifts of metal–metal bonds in GaSe and InSe had the right sign and were 33% too small, but are too few for a test. No shift at a vacancy or a hydride was checked.", "series": "XPS shifts: added H atoms in amorphous In–Ga–Zn oxide (In:Ga:Zn = 4:2:3)", "cell": {"name": "cell 3, site 76", "atoms_with_no_defect": "In32 Ga16 Zn24 O96", "side_Å": 13.0, "film's_density_g/cm³": 6.04}, "charge": "+1", "hydrogen_is": "a hydroxyl", "atoms_within_4_Å_of_the_defect_or_described_below,_by_their_numbers_in_this_cell,_xyz_in_Å": "H 168: 0.00 0.00 0.00; O 88: 0.84 0.49 -0.28; O 157: -1.18 -1.04 0.61; Zn 61: 0.36 0.05 -2.42; In 0: 2.18 -0.16 1.27; Zn 51: 0.87 2.44 -0.06; In 16: -1.28 -0.11 2.39; O 72: -1.51 0.33 -2.32; O 79: -1.08 2.62 -0.13; Ga 39: -2.15 1.62 -1.23; O 94: 0.45 1.04 2.74; O 76: 1.15 -1.69 2.16; In 26: -0.24 -2.90 1.00; Zn 54: -2.92 -1.17 -0.37; O 156: 1.80 -1.25 -2.33; O 107: 0.03 -3.03 -1.17; O 80: -3.47 0.68 -0.29; O 143: 3.69 -0.42 -0.15; O 116: -2.74 1.28 2.60; Ga 33: 3.44 -0.55 -1.95", "atoms": [{"line": "O 1s of atom 88", "is": "a hydroxyl's O", "neighbours_(and_how_many_O_each_metal_has)": "Zn at 1.97 Å (4 O), In at 2.15 Å (5 O), Zn at 2.24 Å (4 O); H at 1.005 Å", "from_the_defect_Å": 1.0, "in_the_perfect_film": "Zn at 1.87 Å (4 O), Zn at 1.99 Å (4 O), In at 2.03 Å (4 O)", "moved_from_there_Å": 0.4, "initial-state_shift_in_r²SCAN_eV": 1.13, "of_which_the_change_from_the_perfect_film_eV": 1.63, "shift_with_the_hole_eV": {"r²SCAN": 1.54, "LAK": 1.63, "HSE06": 1.58}}, {"line": "Zn 2p of atom 51", "is": "the most changed metal within 4 Å", "neighbours": "O at 1.88, 1.96, 1.97 and 2.02 Å; nearest metal Zn at 2.98 Å", "from_the_defect_Å": 2.59, "in_the_perfect_film": "O at 1.87, 1.91, 1.99 and 2.03 Å; nearest metal Zn at 3.01 Å", "moved_from_there_Å": 0.09, "initial-state_shift_in_r²SCAN_eV": 0.34, "of_which_the_change_from_the_perfect_film_eV": 0.58, "shift_with_the_hole_eV": {"r²SCAN": 0.44, "LAK": 0.46, "HSE06": 0.5}}], "other_atoms_within_4_Å": {"columns": "the atom (and its neighbours), its distance from the defect in Å, its initial-state shift in r²SCAN, and the change in that from the perfect film, in eV", "rows": ["O 157 (In2Zn) 1.69 0.27 0.53", "Zn 61 (4 O) 2.45 0.12 0.52", "In 0 (5 O, was 4 O) 2.53 0.49 0.40", "In 16 (4 O) 2.71 0.25 0.23", "O 72 (GaZn2) 2.79 -0.16 0.22", "O 79 (Ga2Zn) 2.84 0.57 0.13", "Ga 39 (4 O) 2.96 0.03 0.09", "O 94 (In3Ga, was In2Ga) 2.97 0.55 0.23", "O 76 (In2Zn) 2.98 0.23 0.09", "In 26 (6 O) 3.08 -0.32 0.19", "Zn 54 (4 O) 3.17 -0.29 0.18", "O 156 (Ga2Zn) 3.20 -0.18 0.21", "O 107 (InGa2) 3.24 -0.34 0.07", "O 80 (In2GaZn) 3.55 0.09 0.04", "O 143 (In2Ga, was In3Ga) 3.71 -0.08 0.11", "O 116 (In3) 3.99 0.01 0.08", "Ga 33 (4 O) 3.99 -0.16 0.09"]}, "initial-state_shifts_in_r²SCAN_of_the_cell's_95_O_other_than_a_hydroxyl's": {"mean_change_from_the_perfect_film_of_the_10_within_4_Å_eV": 0.17, "greatest_eV": {"here": 1.06, "at_the_same_sites_in_the_perfect_film": 1.06}, "number_over_+0.8_eV": {"here": 2, "at_the_same_sites_in_the_perfect_film": 2}}, "rough_addition_to_the_shifts_beside_the_defect_if_it_were_alone,_with_no_background_or_free_carriers,_as_a_point_charge_in_the_film's_calculated_static_permittivity_eV": 0.2, "mean_seconds_for_one_hole_on_16_vCPUs,_with_the_last_two_starting_from_r²SCAN's_orbitals": {"the start in PBEsol": 293, "r²SCAN": 436, "LAK": 630, "HSE06": 3680}, "run_times": ["r²SCAN ground state, with core levels and field gradients, in VASP, 2 runs (168 to 169 atoms): 659 to 706 s each on 16 vCPUs (AMD EPYC).", "single points with a core hole in r²SCAN, then LAK, then HSE06, in VASP, 2 runs (169 atoms): 4,294 to 5,789 s each on 16 vCPUs (AMD EPYC, Intel Xeon).", "LAK ground state, with core levels and field gradients, in VASP (169 atoms): 618 s on 16 vCPUs (AMD EPYC).", "HSE06 ground state, with core levels and field gradients, in VASP (169 atoms): 2,206 s on 16 vCPUs (AMD EPYC)."]}